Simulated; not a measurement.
{"formula": "Ag2Zn(SCN)4", "space_group": "C2/c", "property": "spin–orbit splittings at the band edges", "method": {"name": "r²SCAN with spin–orbit coupling", "program": "dft", "known_error": "In our tests on 11 semiconductors with no atom heavier than tellurium, r²SCAN's split-off energies were typically 5% under the measured ones (in Carrier and Wei, arXiv:cond-mat/0403409), while its gaps are usually too narrow, and its spin splittings have had only one test against measurement (Sakano et al., arXiv:1205.3005)."}, "notes": ["The bands, and so the gap, were made self-consistent with spin–orbit coupling, with no atom moved.", "The crystal has an inversion, which with time reversal keeps every level twofold, so no band's spins are split.", "Coordinates of k are in the reciprocal axes of the conventional cell.", "The remaining notes are on the crystal's structure and ground state.", "r²SCAN puts Cu's and Ag's filled d levels too high, so such a compound's gap is typically 0.6 to 1.1 eV too narrow, and can close."], "values": {"r²SCAN_gap_without_the_coupling_eV": 3.45, "r²SCAN_gap_with_the_coupling_eV": 3.44, "valence_top_at": "zone-boundary point k = (0.5, 0.5, 0)", "conduction_bottom_at": "zone-boundary point k = (1, 0, 0)", "valence_spin_splitting_meV": 0, "valence_spin_splitting_coefficient_α_eV_Å": 0, "conduction_spin_splitting_meV": 0, "conduction_spin_splitting_coefficient_α_eV_Å": 0}, "structure": {"cell": {"a": 19.701, "b": 7.784, "c": 7.963, "beta": 96.39}, "sites": [["Ag", "8f", 0.2038, 0.0964, 0.2623], ["Zn", "4e", 0, 0.6658, 0.25], ["C", "8f", 0.082, 0.0637, 0.9613], ["C", "8f", 0.1272, 0.4673, 0.1627], ["N", "8f", 0.0447, 0.8245, 0.4173], ["N", "8f", 0.0743, 0.477, 0.6869], ["S", "8f", 0.134, 0.0926, 0.5256], ["S", "8f", 0.201, 0.391, 0.1201]], "relaxed_in": "r²SCAN", "starting_structure": "a measured one from the Crystallography Open Database"}, "ground_state": {"method": "r²SCAN", "program": "dft", "energy_above_hull_meV_per_atom": 253, "magnetic_order": "none"}, "notes_on_the_results": {"notes": ["Without the coupling, neither edge is a threefold level that lies clear of the other bands, so no split-off energy is given."]}, "run_times": {"this_property": ["r²SCAN+SOC single point with band energies (30 atoms, 15 k-points, with a search for the band edges over many further k-points): 38 s on 16 vCPUs (AMD EPYC)."]}}